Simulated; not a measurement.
{"title": "SnCl₄(g) → SnCl₃* + Cl*, at the two atoms of the upper terrace's last dimer (bare Si and bare Si) on otherwise H-covered Si(001)-2×1 with rebonded SB steps", "sort": "dissociative adsorption", "process": "epitaxy on Si from the vapour, or its doping, pretreatment or contamination", "equation": "SnCl₄(g) → SnCl₃* + Cl*", "surface": "H-covered Si(001)-2×1 with rebonded SB steps: a strip of the top layer, three dimers long, that repeats every eight surface spacings. The steps cross its dimer rows, and the lower terrace's first atoms are bonded to their edges. Each dangling bond bears H, except at the reacting site. The site is the two atoms of the upper terrace's last dimer (Si and Si), which are bare. What it costs to uncover a site isn't counted. In the equation, * marks a group on the surface.", "molecules": ["tin tetrachloride"], "series": [{"series": "dissociative adsorption, as the reaction changes (crystal: Si; face: (001)-2×1 with rebonded SB steps; cover of the other sites: H; at the two atoms of the upper terrace's last dimer (bare Si and bare Si))", "what_changes": "the reaction", "here": "SnCl₄(g) → SnCl₃* + Cl*"}, {"series": "dissociative adsorption, as the site changes (reaction: SnCl₄(g) → SnCl₃* + Cl*; crystal: Si; face: (001)-2×1 with rebonded SB steps; cover of the other sites: H)", "what_changes": "the site", "here": "at the two atoms of the upper terrace's last dimer (bare Si and bare Si)"}], "method": {"slab": "The slab has 7 atomic layers, and was built at the bulk's r²SCAN+rVV10 lattice constants. Its lowest two layers are held, as is the underside's ending of H. The top's reconstruction and cover were chosen, and weren't tested against others. For this record DFT relaxed all but the 128 held atoms of the slab's 294 (Si₂₀₄H₉₀), in a periodic cell of 15.37 by 30.75 Å at 90° (4.73 nm²) that is 27.5 Å high.", "dft": "Plane-wave PAW DFT in our DFT code, with a cutoff of 510 eV (around which the plane waves fade out), the single k-point (0.25, 0.25), Gaussian smearing of 0.02 eV and a dipole correction. Each gas is one molecule in a box, at the same cutoff. Structures were converged on r²SCAN+rVV10's own forces, to 0.03 eV/Å unless a doubt says otherwise, by our optimiser, in which a learned potential only chooses the next point. Each energy is then a single point with a search for lower electronic states, magnetic ones included. The values in HSE06-D3(BJ), rev-vdW-DF2 and RPBE are such single points on r²SCAN+rVV10's structures, and not those methods' own minima or saddles. RPBE has no dispersion term, so can put a state that dispersion binds, as it does a large adsorbed molecule, far too high.", "search": "Paths were searched with the potential PET-MAD (PET-MAD-S 1.6, learned from r²SCAN without spin), with D3(BJ) added. From 2 choices of reacting atoms it relaxed 101 poses with the bonds half made, tried to climb from 7 of them to saddles, and drove the bonds from 10 other starts, and found 5 paths, repeats included. 2 of the lowest paths were then tried in DFT. The record gives one that runs downhill from the gas if there is one, and otherwise the lowest, preferring those without side reactions. A lower path, or another reaction altogether, may exist. Any barrier between the gas and the path's start wasn't searched for in DFT.", "clusters": "A value “on a cluster” is the slab's in HSE06-D3(BJ), plus the named method's less HSE06-D3(BJ)'s on H12Cl4Si9Sn, which is cut from each structure around the reacting atoms, with H on its 12 cut bonds. A gas is its own cluster. Those runs are our DFT code's, all-electron and scalar-relativistic, with the functionals in x2c-TZVPPall with added diffuse functions, and with no counterpoise correction. Whatever the cluster leaves out, such as most of a molecule's binding by dispersion, stays the hybrid's. As a test of the cut, the change from r²SCAN+rVV10 to HSE06-D3(BJ) in the reaction energy differs by 0.08 eV between cluster and slab, or 2% of that value.", "zero_point_terms": "They are harmonic, from the vibrations of 11 atoms at and around the reacting bonds, with all the others held. Each is for r²SCAN+rVV10's own states, and needn't suit a method whose value is between others."}, "known_errors": ["This sort of step missed our check against measurements. Against 3 measured activation energies of hydrides' and HCl's sticking on Si(001) and Ge(001), with zero-point terms added and the lowest of our mechanisms for each, r²SCAN+rVV10 was off by 0.33 eV on average (98% of their mean size), and too low in each. On the same structures the error was 0.26 eV (77%) in HSE06-D3(BJ), 0.21 eV (62%) in rev-vdW-DF2, 0.19 eV (57%) in RPBE. An apparent activation energy of sticking is only a rough measure of the saddle's energy from the gas.", "In 94 random steps of this kind, a second search with two to four times the tries found a path more than 0.1 eV lower, or one with no barrier, in 6, where barriers averaged 1.0 eV. Six slower ones hadn't ended, and neither search can find a mechanism that wasn't among its routes.", "On our structures, mostly of non-metals, VASP's single points repeated 133 of r²SCAN+rVV10's barriers to 0.008 eV on average (1% of their mean size), and 159 reaction energies to 0.012 eV (1%). A finer k-mesh moved such values by under 0.01 eV on average (under 1%), and by 0.17 eV at most.", "Energies are electronic ones, extrapolated to no smearing, with no zero-point, thermal or entropy terms and no spin–orbit coupling. They hold for this slab and coverage, and the slab's size wasn't varied for this case."], "doubts": ["Some of these results are doubtful; see the notes after them."], "reacting_bonds": {"site_and_mechanism": "SnCl₃ goes to a surface Si atom and Cl to the other", "bonds_to_form": ["Sn295–Si4", "Cl296–Si3"], "bonds_to_break": ["Sn295–Cl296"]}, "outcome": "No barrier was found along this path. DFT followed it downhill to the reacted state. It starts 0.36 eV below the reactants apart, with the gas's nearest atom 3.3 Å from one of the surface's.", "values": [{"quantity": "barrier from the path's start to its end", "definition": "No saddle was found, in r²SCAN+rVV10. The other methods didn't test that.", "eV": {"r²SCAN+rVV10": 0.0}}, {"quantity": "reaction energy", "definition": "The energy of the path's end less that of the reactants apart. It's negative where the step releases energy. The product is the minimum in which this path ends, and may not be the lowest.", "eV": {"r²SCAN+rVV10": -3.15, "HSE06-D3(BJ)": -3.36, "rev-vdW-DF2": -3.03, "RPBE": -2.26, "ωB97M-V on a cluster": -3.36}, "agreement": "The slab's 3 methods with dispersion agree on the sign, and span 0.33 eV, or 10% of r²SCAN+rVV10's value. RPBE, without dispersion, has the same sign as r²SCAN+rVV10.", "zero_point_term_to_add_eV": {"r²SCAN+rVV10": 0.03}}, {"quantity": "reaction energy to the lowest product found", "definition": "The same equation's energy, to the lowest product of a separate search over sites and conformers, which a learned potential proposed and DFT relaxed. No path to that product was calculated. This case's series take this value. Its route or site, before it relaxed: SnCl₃ goes to a surface Si atom and Cl to the other. In it Si3 is bonded to Cl296, Si4, Si27 and Si31; Si4 is bonded to Si28, Si3, Si32 and Sn295; Sn295 is bonded to Cl298, Cl297, Cl299 and Si4; Cl296 is bonded to Si3.", "eV": {"r²SCAN+rVV10": -3.25, "HSE06-D3(BJ)": -3.49, "rev-vdW-DF2": -3.13, "RPBE": -2.3}, "agreement": "The slab's 3 methods with dispersion agree on the sign, and span 0.36 eV, or 11% of r²SCAN+rVV10's value. RPBE, without dispersion, has the same sign as r²SCAN+rVV10."}], "states": {"about": "All of these are r²SCAN+rVV10's, unless a key names another method. An atom's number is its place in the cell, and a bonded neighbour is any atom within about 1.3 times the sum of the covalent radii, which at a saddle can be a mere contact. Energies count from the surface before the step, with any arriving gas far away. Bader's charges are left out where their basins were doubtful, and on a slab with covalent bonds between like atoms, where their signs can mislead. Löwdin's are on another scale, and are too positive by the electrons that their orbitals miss, as their mean shows. Atoms' moments are Hirshfeld's. A slab's gap and edges are those of the whole thin slab at its k-points, surface states and underside included, so they aren't the material's own. Those points omit Γ, so they can overstate even the slab's gap, and serve only to compare states. Where a molecule has no bound empty level, its LUMO is a state of its box. The dipole is the whole cell's, and is positive where its positive end is on top.", "in_order": [{"state": "the surface before the step", "is": "a minimum", "bonded_neighbours_Å": {"Si3": "Si4 2.25, Si27 2.40, Si31 2.41", "Si4": "Si3 2.25, Si32 2.42, Si28 2.43"}, "loewdin_charges_e": {"Si3": 0.1, "Si4": -0.06, "mean of all atoms": 0.04}, "moments_muB": {"cell": 0.0, "Si4": -0.17, "Si3": 0.15}, "gap_eV": {"r²SCAN+rVV10": 0.88, "HSE06-D3(BJ)": 1.2}, "band_edges_from_the_vacuum_eV": {"r²SCAN+rVV10": {"highest_filled": -4.82, "lowest_empty": -3.94}, "HSE06-D3(BJ)": {"highest_filled": -4.94, "lowest_empty": -3.75}}, "dipole_e_Å": 0.43}, {"state": "the arriving gas", "is": "a molecule of SnCl₄", "lengths_Å": {"Sn295–Cl296": 2.29}, "bonded_neighbours_Å": {"Sn295": "Cl296 2.29, Cl299 2.30, Cl297 2.30, Cl298 2.30", "Cl296": "Sn295 2.29"}, "loewdin_charges_e": {"Sn295": 1.33, "Cl296": -0.27, "mean of all atoms": 0.05}, "homo_lumo_gap_eV": {"r²SCAN+rVV10": 4.75, "HSE06-D3(BJ)": 5.72}}, {"state": "the path's start", "is": "no minimum, but the point from which DFT's free relaxation began, as the potential's search placed it", "energy_eV": -0.36, "lengths_Å": {"Sn295–Si4": 4.29, "Cl296–Si3": 4.32, "Sn295–Cl296": 2.3}}, {"state": "the path's end", "is": "a minimum", "energy_eV": -3.15, "lengths_Å": {"Sn295–Si4": 2.57, "Cl296–Si3": 2.08, "Sn295–Cl296": 3.74}, "bonded_neighbours_Å": {"Si3": "Cl296 2.08, Si27 2.43, Si4 2.43, Si31 2.45", "Si4": "Si28 2.43, Si3 2.43, Si32 2.45, Sn295 2.57", "Sn295": "Cl299 2.33, Cl298 2.35, Cl297 2.36, Si4 2.57", "Cl296": "Si3 2.08"}, "loewdin_charges_e": {"Si3": 0.39, "Si4": -0.04, "Sn295": 1.02, "Cl296": -0.22, "mean of all atoms": 0.04}, "gap_eV": {"r²SCAN+rVV10": 1.4, "HSE06-D3(BJ)": 1.83}, "dipole_e_Å": -0.35}]}, "structures": {"about": "Positions in Å of the reacting groups and the atoms that hold them, with the vacuum along +z. The slab is periodic in its plane, so two bonded atoms may be printed a cell apart. The minima and saddles are r²SCAN+rVV10's.", "the path's start": "Si3 8.48 15.08 14.67; Si4 10.74 15.08 14.67; Si27 7.74 13.08 13.57; Si28 11.48 13.08 13.57; Si31 7.80 17.24 13.82; Si32 11.42 17.23 13.82; Sn295 10.57 13.37 18.61; Cl296 9.24 15.21 18.92; Cl297 9.59 11.88 17.16; Cl298 12.66 13.98 17.85; Cl299 10.83 12.33 20.64", "the path's end": "Si3 8.35 15.07 14.84; Si4 10.78 15.06 14.78; Si27 7.73 13.11 13.56; Si28 11.47 13.10 13.52; Si31 7.79 17.20 13.78; Si32 11.44 17.22 13.81; Sn295 11.29 14.22 17.15; Cl296 7.70 15.18 16.82; Cl297 9.95 12.28 17.27; Cl298 13.45 13.29 17.27; Cl299 11.02 15.36 19.16"}, "notes_on_the_results": {"doubts": ["In at least one state a bare dimer is flat, with opposed spins, where the clean face's are buckled. "]}, "run_times": ["relaxations with the learned potential PET-MAD and D3(BJ) (294 atoms): 118 s on 8 vCPUs (AMD EPYC).", "search for the step's paths with the learned potential PET-MAD and D3(BJ) (299 atoms): 4,236 s on 16 vCPUs (AMD EPYC).", "r²SCAN+rVV10 relaxation in our DFT code, with the learned potential PET-MAD choosing the steps, 2 runs (294 atoms): 237 to 289 s each on 16 vCPUs (AMD EPYC).", "a run of our DFT code that needed more memory, 4 runs (294 to 299 atoms): 139 to 326 s each on 16 vCPUs (AMD EPYC, AMD EPYC 9755).", "r²SCAN+rVV10 single point in our DFT code, with a search for lower electronic states, 8 runs (294 to 299 atoms): 250 to 1,238 s each on 32 vCPUs (AMD EPYC, Intel Xeon, Intel Xeon 6975P-C).", "r²SCAN+rVV10 relaxation of a molecule in our DFT code, with the learned potential PET-MAD choosing the steps (5 atoms): 12 s on 8 vCPUs (AMD EPYC).", "r²SCAN+rVV10 single point of a molecule in our DFT code, with a search for lower electronic states (5 atoms): 16 s on 8 vCPUs (AMD EPYC).", "r²SCAN+rVV10 search for saddles and their ends in our DFT code, with the learned potential PET-MAD choosing the steps (299 atoms): 10,907 s on 32 vCPUs (AMD EPYC).", "r²SCAN+rVV10 relaxation in our DFT code, with the learned potential PET-MAD choosing the steps, 4 runs (299 atoms): 239 to 2,548 s each on 32 vCPUs (AMD EPYC, Intel Xeon).", "search for the lowest product with the learned potential PET-MAD and D3(BJ) (299 atoms): 798 s on 16 vCPUs (AMD EPYC).", "rev-vdW-DF2 single point in our DFT code, with a search for lower electronic states, 3 runs (294 to 299 atoms): 215 to 348 s each on 32 vCPUs (AMD EPYC, Intel Xeon, Intel Xeon 6975P-C).", "RPBE single point in our DFT code, with a search for lower electronic states, 2 runs (299 atoms): 517 to 767 s each on 16 vCPUs (Intel Xeon, Intel Xeon 6975P-C).", "HSE06-D3(BJ) single point in our DFT code, with a search for lower electronic states (299 atoms): 63 s on one H100.", "ωB97M-V single point in our DFT code, with a search for lower electronic states (299 atoms): 281 s on one H100.", "rev-vdW-DF2 single point of a molecule in our DFT code, with a search for lower electronic states (5 atoms): 15 s on 8 vCPUs (AMD EPYC).", "RPBE single point of a molecule in our DFT code, with a search for lower electronic states (5 atoms): 8 s on 8 vCPUs (AMD EPYC).", "HSE06-D3(BJ) single point of a molecule in our DFT code, with a search for lower electronic states (5 atoms): 21 s on 8 vCPUs (AMD EPYC).", "RPBE single point in our DFT code, with a search for lower electronic states (294 atoms): 329 s on 32 vCPUs (AMD EPYC).", "HSE06-D3(BJ) single point in our DFT code, with a search for lower electronic states (294 atoms): 73 s on one H200.", "HSE06-D3(BJ) single point in our DFT code, with a search for lower electronic states (299 atoms): 2,203 s on 32 vCPUs (AMD EPYC).", "r²SCAN+rVV10 force constants by finite differences in our DFT code, 2 runs (294 to 299 atoms): 1,697 to 5,637 s each on 16 vCPUs (AMD EPYC, Intel Xeon).", "r²SCAN+rVV10 force constants by finite differences in our DFT code (5 atoms): 138 s on 8 vCPUs (AMD EPYC).", "single points of a molecule or a capped cluster in HSE06-D3(BJ), ωB97M-V, r²SCAN+rVV10, in a triple-zeta basis, in our DFT code, 3 runs (5 to 26 atoms): 7 to 85 s each on 8 vCPUs (AMD EPYC, Intel Xeon)."]}